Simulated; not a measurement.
{"formula": "CuPdCl4", "space_group": "P-1", "property": "relaxed structure and formation energy", "method": {"name": "r²SCAN+rVV10", "program": "dft", "known_error": "On crystals of molecules or chains in our tests, it missed measured formation enthalpies by 0.07 eV per atom and volumes by 3% on average. Its competing phases and elements may have used any of our builds. Put on one zero, their energies agreed within 0.13 meV per atom in nine of ten, but about one magnetic run in fifty ended in another state."}, "notes": ["The hull is built from a list of measured and predicted phases of these elements, in the same method. Most of those were relaxed by a learned potential and then loosely by DFT, which in a few left the potential's cell as it was.", "In our tests the cohesive energies of 22 transition metals missed by 0.4 eV per atom on average, and a compound carries its elements' errors in proportion.", "A label such as Cl1 counts that element's sites, in the structure's order.", "The formation energy is relative to fcc Cu, fcc Pd (ferromagnetic in r²SCAN+rVV10, unlike the real metal; the moments lower that metal by about 10 meV per Pd atom) and Cl₂ molecules.", "r²SCAN binds monovalent Cu in halides too weakly against divalent Cu and the metal, by 0.3 to 0.5 eV for each Cu atom in our tests against measurement. So it makes the real CuCl, CuBr and CuI unstable, and halides with less Cu too stable.", "Its gap is called direct or indirect in the zone of the magnetic cell, which is twice as large as the crystal's primitive cell and folds its bands.", "Without a U, the gap in r²SCAN+rVV10 of a compound with moments on an open d shell can be several times too narrow.", "r²SCAN+rVV10 can choose the wrong magnetic order, or give one to a crystal that really has none."], "structure": {"cell": {"a": 3.734, "b": 5.771, "c": 6.524, "alpha": 98.55, "beta": 105.73, "gamma": 95.49}, "sites": [["Cu", "1a", 0, 0, 0], ["Pd", "1b", 0, 0, 0.5], ["Cl", "2i", 0.1604, 0.2765, 0.3074], ["Cl", "2i", 0.334, 0.2242, 0.8327]], "relaxed_in": "r²SCAN+rVV10", "before_relaxation": {"source": "a calculated one from the Alexandria database", "space_group": "C2/m", "cell": {"a": 7.843, "b": 7.811, "c": 6.738, "beta": 116.94}, "sites": [["Cu", "2a", 0, 0, 0], ["Pd", "2c", 0, 0, 0.5], ["Cl", "4i", 0.2231, 0, 0.3629], ["Cl", "4i", 0.2238, 0, 0.8726]]}}, "values": {"formation_energy_eV_per_atom": -0.743, "energy_above_hull_meV_per_atom": 15, "cohesive_energy_eV_per_atom": 3.05, "band_gap_eV": 0.7, "gap_is_direct": false, "least_direct_gap_eV": 0.83, "density_g_per_cm3": 3.91, "volume_Å3_per_atom": 22.07, "magnetic_order": "antiferromagnetic", "kind_of_order_is_decided_in_this_method": true, "net_moment_μB_per_formula_unit": 0.0, "dimensions_of_bonding": 1, "is_polar": false, "nearest_neighbours_Å": {"Cu–Cl": 2.27, "Pd–Cl": 2.3}, "neighbours": {"Cu": "6 Cl (2 at 2.27, 2 at 2.30 and 2 at 2.93 Å) [CuCl₆ octahedron, uneven bonds]", "Pd": "4 Cl (2 at 2.30 and 2 at 2.31 Å) [PdCl₄ square, angles 86 to 94°]", "Cl1": "1 Cu at 2.27 Å and 1 Pd at 2.30 Å (Cu–Cl–Pd 91°)", "Cl2": "2 Cu at 2.30 and 2.93 Å and 1 Pd at 2.31 Å"}, "shortest_distances_of_other_pairs_Å": {"Cu–Pd": 3.26, "Cu–Cu": 3.73, "Pd–Pd": 3.73}, "lowest_mixture_of_other_formulas": [{"formula": "CuCl2", "space_group": "C2/m", "share_of_atoms": 0.5, "formation_energy_eV_per_atom": -0.804, "structure_is_from": "the Materials Project"}, {"formula": "PdCl2", "space_group": "P2_1/c", "share_of_atoms": 0.5, "formation_energy_eV_per_atom": -0.712, "structure_is_from": "the Materials Project"}], "energy_above_that_mixture_meV_per_atom": 15}, "notes_on_the_results": {"notes": ["DFT reaches this structure both by itself and after a learned potential has taken the relaxation's first steps. No distortion of lower symmetry was looked for, except any that an order of spins or orbitals brings, so the crystal may be unstable against one.", "The crystal's relaxation began in space group C2/m with 6 atoms in the primitive cell, and didn't keep that symmetry.", "Through its 6 Cl, Cu shares edges with 2 Cu and 2 Pd, and corners with 2 Pd. Through its 4 Cl, Pd shares edges with 2 Cu, and corners with 2 Cu.", "The strongest bonds, judged by their lengths, form chains, and the shortest contact between those is Cu–Cl at 2.93 Å.", "Another structure of this formula, one from Alexandria in space group C2/m, lies 37 meV per atom above the crystal."]}, "run_times": {"relaxation_and_ground_state": ["The learned potential PET-MAD, first guess at the structure, which DFT may not use (6 atoms): 11 s on 4 vCPUs (AMD EPYC).", "r²SCAN+rVV10 single point, 14 runs: from 6 s (6 atoms, 45 k-points, spin-polarised) to 15 s (12 atoms, 50 k-points, spin-polarised, light settings) on 4 vCPUs (AMD EPYC), summing to 2.2 min.", "r²SCAN+rVV10 single point, 15 runs (spin-polarised): from 6 s (6 atoms, 288 k-points) to 18 s (24 atoms, 24 k-points, light settings) on 16 vCPUs (AMD EPYC), summing to 2.3 min.", "r²SCAN+rVV10 relaxation, 11 runs (spin-polarised): from 7 s (6 atoms, 75 k-points, 2 steps) to 81 s (12 atoms, 150 k-points, 16 steps) on 16 vCPUs (AMD EPYC), summing to 4.0 min.", "r²SCAN+rVV10 single point with band energies, 2 runs (12 atoms, 150 k-points, spin-polarised): 15 s (bands at 30 k-points) and 30 s (bands at 230 k-points) on 16 vCPUs (AMD EPYC).", "Together these used 2.0 vCPU-hours."]}}